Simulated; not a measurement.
{"formula": "CsMgCl3", "space_group": "P6_3/mmc", "property": "effective masses", "method": {"name": "r²SCAN+rVV10 without spin–orbit coupling or phonons, as the bare bands' conductivity masses, averaged over each edge's carriers at 300 K", "program": "The DFT code and BoltzTraP2 26.3.1", "known_error": "In our tests against HSE06 with spin–orbit coupling, r²SCAN's mean masses were 8% off for the electrons of 12 semiconductors and 13% off for the holes of nine, which were mostly too light."}, "notes": ["A carrier's mass is the harmonic mean over directions.", "The distance to the next band is the least at one k-point, among the states within 0.1 eV of the edge.", "The remaining notes are on the crystal's structure and ground state.", "The gap of a halide in r²SCAN+rVV10 is typically 25 to 35% too narrow, by our tests."], "values": {"electron_mass_mₑ": 0.38, "electron_masses_by_direction_mₑ": {"in the ab plane": 0.39, "along c": 0.35}, "electron_density_of_states_mass_mₑ": 0.37, "effective_density_of_conduction_states_at_300_K_per_cm3": 5.7e+18, "conduction_bottom_at": "Γ", "distance_to_the_next_conduction_band_eV": 1.13, "hole_mass_mₑ": 2.3, "hole_masses_by_direction_mₑ": {"in the ab plane": 2.2, "along c": 2.6}, "hole_density_of_states_mass_mₑ": 2.1, "effective_density_of_valence_states_at_300_K_per_cm3": 7.7e+19, "valence_top_at": "Γ", "distance_to_the_next_valence_band_eV": 0.1}, "structure": {"cell": {"a": 7.188, "c": 6.124}, "sites": [["Cs", "2c", "1/3", "2/3", 0.25], ["Mg", "2a", 0, 0, 0], ["Cl", "6h", 0.842, 0.684, 0.25]], "relaxed_in": "r²SCAN+rVV10", "starting_structure": "a calculated one from the Materials Project"}, "ground_state": {"method": "r²SCAN+rVV10", "program": "dft", "energy_above_hull_meV_per_atom": 0, "magnetic_order": "none"}, "run_times": {"this_property": ["r²SCAN+rVV10 single point with band energies, 2 runs (10 atoms, 4×4×4 k-mesh, bands at 28 k-points): 13 to 14 s each on 4 vCPUs (AMD EPYC).", "r²SCAN+rVV10 single point with band energies, 3 runs (10 atoms, 4×4×4 k-mesh): from 6 s (bands at 79 k-points) to 13 s (bands at 320 k-points) on 16 vCPUs (AMD EPYC), summing to 30 s.", "BoltzTraP2, band interpolation and Boltzmann transport (10 atoms, 7 bands, 111 irreducible k-points): 5 s on 4 vCPUs (Intel Xeon).", "Together these used 10 vCPU-minutes."]}}